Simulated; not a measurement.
{"material": "amorphous Ta₀.₈Nd₀.₂O₂.₃ on GaN", "family": "amorphous insulators on GaN and silicon carbide", "design": {"channel": "GaN", "host": "Ta", "guest": "Nd", "share": 0.2, "nitrogen": 0}, "what": "one periodic stack of amorphous Ta₀.₈Nd₀.₂O₂.₃ and GaN(0001), with two interfaces", "formula": "Ga120Nd6Ta24H18N120O78", "method": "Quenched from the melt with the learned potential PET-MAD, and partly relaxed in r²SCAN (our DFT code) with the channel's inner planes held. The barriers use this stack's line-up, HSE06 edges for the channel, and dielectric-dependent PBE0 edges for the vibrating glass. The channel is two mirrored halves, whose backs are capped with hydrogen and face each other across a gap.", "check_against_measurements": {"summary": "Barriers for holes were compared with 18 photoemission values from three groups, mostly of simple oxides on GaN. A change of insulator within one group's values was 0.63 eV off, against 1.03 eV for predicting no change, but among the metal oxides alone it was hardly better than predicting no change. Barriers for electrons failed the same check (1.6 eV off, no better than no change), and oxynitrides, the interface's own dipole and the other properties are unchecked.", "properties": {"barrier for holes": {"bar": "missed, with an error in a change of 0.63 eV, where 0.5 was allowed and predicting no change gives 1.03", "least_change_taken_as_resolved": "0.65 eV"}}, "failed": {"barrier for electrons": "an error in a change of 1.63 eV, against a bar of 0.50 and 1.60 for predicting no change"}}, "known_limit": "Against 12 measured cases on GaN and SiC, ten of this method's conduction edges were within about 0.8 eV, as often high as low. MgO's was about 3 eV too low, and that of an oxide of Al and Ti 1.5 eV too high. So a change in the barrier for electrons between insulators was no better than predicting none. Where our DFT code holds a lanthanide's 4f shell in the core, it uses pslibrary's PAW files with an added f projector. That projector was set by agreement with VASP, so a repeat in VASP isn't wholly independent.", "caveats": ["The learned potential treated Nd as La. DFT has Nd with its 4f shell in the core, so the edges leave out any 4f levels.", "By our own rule, a cell is partly crystallised if its cations' strongest Bragg peak is over half a perfect crystal's. Glassy ones have 0.15 to 0.4 of it, and some lie between.", "The hybrid's gaps of these glasses can miss those of real films by about 2 eV either way. Silica's is 9.9 eV against a measured 8.9 (Afanas'ev and Stesmans, 2000), and MgO's barriers on GaN are 2.3 eV for holes and 0.1 for electrons, against a measured 1.2 and 2.8 (Supardan and colleagues, 2019)."], "against_photoemission": "This very pair wasn't compared. In the check's Ta₂O₅ on GaN, the insulator's conduction edge over the channel's valence edge is 0.78 eV above one group's measured value, and the barrier for holes is 0.44 eV above one group's measured value. This design may miss by another amount.", "quench_ps": 13.8, "partly_crystallised": false, "strongest_bragg_peak_of_the_cations": 0.301, "barriers_ev": {"electrons": 1.421, "holes": 1.061}, "r2scan_gap_at_one_k_point_ev": 2.309, "largest_force_left_ev_angstrom": 0.501, "structure_from_learned_potential": {"lattice_angstrom": [[9.567, 5.524, 0.0], [-9.567, 5.524, 0.0], [0.0, 0.0, 45.877]], "sites_fractional": [["Ga", 0.0016, 0.5021, 0.611], ["Ga", 0.1696, 0.8409, 0.6131], ["Ga", 0.0016, 0.0036, 0.6101], ["Ga", 0.166, 0.335, 0.6117], ["Ga", 0.3375, 0.6714, 0.6118], ["Ga", 0.3338, 0.1694, 0.6114], ["Ga", 0.5016, 0.503, 0.6099], ["Ga", 0.666, 0.8362, 0.6111], ["Ga", 0.503, 0.0032, 0.6111], ["Ga", 0.6687, 0.3375, 0.6106], ["Ga", 0.8351, 0.6723, 0.6115], ["Ga", 0.834, 0.1689, 0.6112], ["N", 0.1694, 0.6719, 0.5995], ["N", 0.3369, 0.0038, 0.5978], ["N", 0.1676, 0.1706, 0.5973], ["N", 0.3324, 0.5014, 0.5979], ["N", 0.5011, 0.8362, 0.5969], ["N", 0.5011, 0.3358, 0.5979], ["N", 0.6679, 0.6705, 0.5971], ["N", 0.8331, 0.0024, 0.5975], ["N", 0.6686, 0.1706, 0.5971], ["N", 0.8358, 0.5061, 0.5977], ["N", 0.0032, 0.8369, 0.5974], ["N", 0.0007, 0.3343, 0.5973], ["Ga", 0.1674, 0.6679, 0.5558], ["Ga", 0.3338, 0.0002, 0.5553], ["Ga", 0.1668, 0.1674, 0.5549], ["Ga", 0.3328, 0.5001, 0.5551], ["Ga", 0.5002, 0.8337, 0.5548], ["Ga", 0.5001, 0.3333, 0.5549], ["Ga", 0.6673, 0.6676, 0.5548], ["Ga", 0.8331, 0.0003, 0.5549], ["Ga", 0.6669, 0.1669, 0.5548], ["Ga", 0.8338, 0.5011, 0.555], ["Ga", 0.0007, 0.8335, 0.555], ["Ga", 0.0, 0.3331, 0.5549], ["N", 0.0, 0.5, 0.541], ["N", 0.1667, 0.8333, 0.541], ["N", 0.0, 0.0, 0.541], ["N", 0.1667, 0.3333, 0.541], ["N", 0.3333, 0.6667, 0.541], ["N", 0.3333, 0.1667, 0.541], ["N", 0.5, 0.5, 0.541], ["N", 0.6667, 0.8333, 0.541], ["N", 0.5, 0.0, 0.541], ["N", 0.6667, 0.3333, 0.541], ["N", 0.8333, 0.6667, 0.541], ["N", 0.8333, 0.1667, 0.541], ["Ga", 0.0, 0.5, 0.4984], ["Ga", 0.1667, 0.8333, 0.4984], ["Ga", 0.0, 0.0, 0.4984], ["Ga", 0.1667, 0.3333, 0.4984], ["Ga", 0.3333, 0.6667, 0.4984], ["Ga", 0.3333, 0.1667, 0.4984], ["Ga", 0.5, 0.5, 0.4984], ["Ga", 0.6667, 0.8333, 0.4984], ["Ga", 0.5, 0.0, 0.4984], ["Ga", 0.6667, 0.3333, 0.4984], ["Ga", 0.8333, 0.6667, 0.4984], ["Ga", 0.8333, 0.1667, 0.4984], ["N", 0.1667, 0.6667, 0.4844], ["N", 0.3333, 1.0, 0.4844], ["N", 0.1667, 0.1667, 0.4844], ["N", 0.3333, 0.5, 0.4844], ["N", 0.5, 0.8333, 0.4844], ["N", 0.5, 0.3333, 0.4844], ["N", 0.6667, 0.6667, 0.4844], ["N", 0.8333, 1.0, 0.4844], ["N", 0.6667, 0.1667, 0.4844], ["N", 0.8333, 0.5, 0.4844], ["N", 0.0, 0.8333, 0.4844], ["N", 1.0, 0.3333, 0.4844], ["Ga", 0.1667, 0.6667, 0.4417], ["Ga", 0.3333, 1.0, 0.4417], ["Ga", 0.1667, 0.1667, 0.4417], ["Ga", 0.3333, 0.5, 0.4417], ["Ga", 0.5, 0.8333, 0.4417], ["Ga", 0.5, 0.3333, 0.4417], ["Ga", 0.6667, 0.6667, 0.4417], ["Ga", 0.8333, 1.0, 0.4417], ["Ga", 0.6667, 0.1667, 0.4417], ["Ga", 0.8333, 0.5, 0.4417], ["Ga", 0.0, 0.8333, 0.4417], ["Ga", 1.0, 0.3333, 0.4417], ["N", 0.0, 0.5, 0.4278], ["N", 0.1667, 0.8333, 0.4278], ["N", 0.0, 0.0, 0.4278], ["N", 0.1667, 0.3333, 0.4278], ["N", 0.3333, 0.6667, 0.4278], ["N", 0.3333, 0.1667, 0.4278], ["N", 0.5, 0.5, 0.4278], ["N", 0.6667, 0.8333, 0.4278], ["N", 0.5, 0.0, 0.4278], ["N", 0.6667, 0.3333, 0.4278], ["N", 0.8333, 0.6667, 0.4278], ["N", 0.8333, 0.1667, 0.4278], ["Ga", 0.0, 0.5, 0.3851], ["Ga", 0.1667, 0.8333, 0.3851], ["Ga", 0.0, 0.0, 0.3851], ["Ga", 0.1667, 0.3333, 0.3851], ["Ga", 0.3333, 0.6667, 0.3851], ["Ga", 0.3333, 0.1667, 0.3851], ["Ga", 0.5, 0.5, 0.3851], ["Ga", 0.6667, 0.8333, 0.3851], ["Ga", 0.5, 0.0, 0.3851], ["Ga", 0.6667, 0.3333, 0.3851], ["Ga", 0.8333, 0.6667, 0.3851], ["Ga", 0.8333, 0.1667, 0.3851], ["N", 0.1667, 0.6667, 0.3712], ["N", 0.3333, 1.0, 0.3712], ["N", 0.1667, 0.1667, 0.3712], ["N", 0.3333, 0.5, 0.3712], ["N", 0.5, 0.8333, 0.3712], ["N", 0.5, 0.3333, 0.3712], ["N", 0.6667, 0.6667, 0.3712], ["N", 0.8333, 1.0, 0.3712], ["N", 0.6667, 0.1667, 0.3712], ["N", 0.8333, 0.5, 0.3712], ["N", 0.0, 0.8333, 0.3712], ["N", 1.0, 0.3333, 0.3712], ["H", 0.3333, 1.0, 0.349], ["H", 0.1667, 0.1667, 0.349], ["H", 0.3333, 0.5, 0.349], ["H", 0.5, 0.8333, 0.349], ["H", 0.6667, 0.6667, 0.349], ["H", 0.6667, 0.1667, 0.349], ["H", 0.8333, 0.5, 0.349], ["H", 0.0, 0.8333, 0.349], ["H", 1.0, 0.3333, 0.349], ["Ga", 0.002, 0.5001, 0.0003], ["Ga", 0.1659, 0.8375, 0.0031], ["Ga", 0.9962, 0.0019, 0.001], ["Ga", 0.1679, 0.3339, 0.0016], ["Ga", 0.3312, 0.6697, 0.0007], ["Ga", 0.3306, 0.1627, 0.9982], ["Ga", 0.4992, 0.4976, 0.9954], ["Ga", 0.6622, 0.8269, 0.0018], ["Ga", 0.5108, 0.9998, 0.9987], ["Ga", 0.662, 0.3304, 0.0002], ["Ga", 0.8329, 0.6667, 0.998], ["Ga", 0.8381, 0.1728, 0.0029], ["N", 0.1655, 0.6691, 0.0153], ["N", 0.3417, 0.0016, 0.0128], ["N", 0.1672, 0.1654, 0.0142], ["N", 0.3363, 0.5034, 0.0126], ["N", 0.4981, 0.8326, 0.0147], ["N", 0.4953, 0.3312, 0.0126], ["N", 0.6649, 0.6601, 0.0133], ["N", 0.8273, 0.9987, 0.0146], ["N", 0.6677, 0.168, 0.0147], ["N", 0.8316, 0.4987, 0.0124], ["N", 0.9955, 0.8345, 0.014], ["N", 0.0049, 0.338, 0.0159], ["Ga", 0.1668, 0.6666, 0.0572], ["Ga", 0.3358, 0.0013, 0.056], ["Ga", 0.1673, 0.1665, 0.0566], ["Ga", 0.335, 0.501, 0.0558], ["Ga", 0.4995, 0.8337, 0.0569], ["Ga", 0.4989, 0.3335, 0.0556], ["Ga", 0.666, 0.6644, 0.0559], ["Ga", 0.8324, 0.9996, 0.057], ["Ga", 0.6662, 0.1667, 0.0569], ["Ga", 0.8332, 0.5001, 0.0558], ["Ga", 0.9984, 0.8329, 0.0567], ["Ga", 0.0012, 0.3346, 0.0576], ["N", 0.0, 0.5, 0.0706], ["N", 0.1667, 0.8333, 0.0706], ["N", 0.0, 0.0, 0.0706], ["N", 0.1667, 0.3333, 0.0706], ["N", 0.3333, 0.6667, 0.0706], ["N", 0.3333, 0.1667, 0.0706], ["N", 0.5, 0.5, 0.0706], ["N", 0.6667, 0.8333, 0.0706], ["N", 0.5, 0.0, 0.0706], ["N", 0.6667, 0.3333, 0.0706], ["N", 0.8333, 0.6667, 0.0706], ["N", 0.8333, 0.1667, 0.0706], ["Ga", 0.0, 0.5, 0.1132], ["Ga", 0.1667, 0.8333, 0.1132], ["Ga", 0.0, 0.0, 0.1132], ["Ga", 0.1667, 0.3333, 0.1132], ["Ga", 0.3333, 0.6667, 0.1132], ["Ga", 0.3333, 0.1667, 0.1132], ["Ga", 0.5, 0.5, 0.1132], ["Ga", 0.6667, 0.8333, 0.1132], ["Ga", 0.5, 0.0, 0.1132], ["Ga", 0.6667, 0.3333, 0.1132], ["Ga", 0.8333, 0.6667, 0.1132], ["Ga", 0.8333, 0.1667, 0.1132], ["N", 0.1667, 0.6667, 0.1272], ["N", 0.3333, 1.0, 0.1272], ["N", 0.1667, 0.1667, 0.1272], ["N", 0.3333, 0.5, 0.1272], ["N", 0.5, 0.8333, 0.1272], ["N", 0.5, 0.3333, 0.1272], ["N", 0.6667, 0.6667, 0.1272], ["N", 0.8333, 1.0, 0.1272], ["N", 0.6667, 0.1667, 0.1272], ["N", 0.8333, 0.5, 0.1272], ["N", 0.0, 0.8333, 0.1272], ["N", 1.0, 0.3333, 0.1272], ["Ga", 0.1667, 0.6667, 0.1698], ["Ga", 0.3333, 1.0, 0.1698], ["Ga", 0.1667, 0.1667, 0.1698], ["Ga", 0.3333, 0.5, 0.1698], ["Ga", 0.5, 0.8333, 0.1698], ["Ga", 0.5, 0.3333, 0.1698], ["Ga", 0.6667, 0.6667, 0.1698], ["Ga", 0.8333, 1.0, 0.1698], ["Ga", 0.6667, 0.1667, 0.1698], ["Ga", 0.8333, 0.5, 0.1698], ["Ga", 0.0, 0.8333, 0.1698], ["Ga", 1.0, 0.3333, 0.1698], ["N", 0.0, 0.5, 0.1838], ["N", 0.1667, 0.8333, 0.1838], ["N", 0.0, 0.0, 0.1838], ["N", 0.1667, 0.3333, 0.1838], ["N", 0.3333, 0.6667, 0.1838], ["N", 0.3333, 0.1667, 0.1838], ["N", 0.5, 0.5, 0.1838], ["N", 0.6667, 0.8333, 0.1838], ["N", 0.5, 0.0, 0.1838], ["N", 0.6667, 0.3333, 0.1838], ["N", 0.8333, 0.6667, 0.1838], ["N", 0.8333, 0.1667, 0.1838], ["Ga", 0.0, 0.5, 0.2264], ["Ga", 0.1667, 0.8333, 0.2264], ["Ga", 0.0, 0.0, 0.2264], ["Ga", 0.1667, 0.3333, 0.2264], ["Ga", 0.3333, 0.6667, 0.2264], ["Ga", 0.3333, 0.1667, 0.2264], ["Ga", 0.5, 0.5, 0.2264], ["Ga", 0.6667, 0.8333, 0.2264], ["Ga", 0.5, 0.0, 0.2264], ["Ga", 0.6667, 0.3333, 0.2264], ["Ga", 0.8333, 0.6667, 0.2264], ["Ga", 0.8333, 0.1667, 0.2264], ["N", 0.1667, 0.6667, 0.2404], ["N", 0.3333, 1.0, 0.2404], ["N", 0.1667, 0.1667, 0.2404], ["N", 0.3333, 0.5, 0.2404], ["N", 0.5, 0.8333, 0.2404], ["N", 0.5, 0.3333, 0.2404], ["N", 0.6667, 0.6667, 0.2404], ["N", 0.8333, 1.0, 0.2404], ["N", 0.6667, 0.1667, 0.2404], ["N", 0.8333, 0.5, 0.2404], ["N", 0.0, 0.8333, 0.2404], ["N", 1.0, 0.3333, 0.2404], ["H", 0.3333, 1.0, 0.2626], ["H", 0.1667, 0.1667, 0.2626], ["H", 0.3333, 0.5, 0.2626], ["H", 0.5, 0.8333, 0.2626], ["H", 0.6667, 0.6667, 0.2626], ["H", 0.6667, 0.1667, 0.2626], ["H", 0.8333, 0.5, 0.2626], ["H", 0.0, 0.8333, 0.2626], ["H", 1.0, 0.3333, 0.2626], ["O", 0.487, 0.4361, 0.8379], ["O", 0.3674, 0.6633, 0.8589], ["Ta", 0.6248, 0.1215, 0.8608], ["Ta", 0.6615, 0.014, 0.678], ["O", 0.2088, 0.0457, 0.8124], ["Ta", 0.9891, 0.4702, 0.8977], ["O", 0.1541, 0.3262, 0.9615], ["O", 0.1777, 0.7771, 0.7223], ["O", 0.476, 0.5267, 0.8902], ["O", 0.1564, 0.7191, 0.8506], ["O", 0.4701, 0.274, 0.7935], ["Ta", 0.707, 0.8327, 0.7342], ["O", 0.6024, 0.1185, 0.9039], ["O", 0.6896, 0.3442, 0.6507], ["O", 0.6721, 0.7113, 0.6979], ["O", 0.0352, 0.5416, 0.9613], ["O", 0.3429, 0.7287, 0.7578], ["O", 0.1818, 0.8819, 0.6524], ["O", 0.2852, 0.8814, 0.9149], ["Ta", 0.6021, 0.3508, 0.8255], ["O", 0.3768, 0.1813, 0.9015], ["O", 0.8279, 0.6709, 0.9576], ["O", 0.3145, 0.687, 0.9601], ["O", 0.7526, 0.0058, 0.7529], ["O", 0.7059, 0.3126, 0.7526], ["Nd", 0.0218, 0.5362, 0.8128], ["O", 0.7625, 0.5933, 0.894], ["Ta", 0.4964, 0.6464, 0.6741], ["Ta", 0.6435, 0.8861, 0.9299], ["Ta", 0.8726, 0.7357, 0.9192], ["O", 0.1352, 0.1557, 0.9153], ["O", 0.5508, 0.6922, 0.7512], ["O", 0.4907, 0.6405, 0.81], ["Ta", 0.2141, 0.0264, 0.6781], ["O", 0.5139, 0.5263, 0.6503], ["O", 0.9825, 0.1454, 0.8202], ["O", 0.0225, 0.8966, 0.6994], ["Ta", 0.2354, 0.0458, 0.9221], ["Ta", 0.8348, 0.9659, 0.8409], ["O", 0.8049, 0.0783, 0.9223], ["O", 0.0585, 0.7679, 0.8036], ["O", 0.0011, 0.6446, 0.914], ["Ta", 0.1266, 0.8939, 0.8364], ["O", 0.3786, 0.682, 0.6513], ["Ta", 0.3604, 0.8644, 0.7307], ["Nd", 0.0646, 0.8521, 0.756], ["O", 0.3527, 0.0402, 0.7031], ["O", 0.7587, 0.8224, 0.9141], ["Ta", 0.0102, 0.1819, 0.9376], ["O", 0.3475, 0.5095, 0.6991], ["Ta", 0.8293, 0.3435, 0.6719], ["O", 0.9714, 0.0324, 0.9626], ["O", 0.3745, 0.9972, 0.7573], ["O", 0.9842, 0.4685, 0.6504], ["Ta", 0.8898, 0.3868, 0.7411], ["Ta", 0.1734, 0.3414, 0.6921], ["Ta", 0.5062, 0.6194, 0.8532], ["O", 0.6804, 0.7882, 0.8548], ["Ta", 0.9075, 0.1017, 0.7797], ["O", 0.8029, 0.9714, 0.698], ["Nd", 0.2536, 0.2747, 0.8058], ["O", 0.6132, 0.7821, 0.9632], ["O", 0.6124, 0.2964, 0.866], ["O", 0.4796, 0.4718, 0.9556], ["O", 0.7753, 0.0827, 0.86], ["O", 0.8563, 0.4557, 0.7048], ["O", 0.5861, 0.0116, 0.9592], ["O", 0.6681, 0.8412, 0.6524], ["O", 0.4846, 0.8019, 0.9079], ["O", 0.2107, 0.4955, 0.7986], ["O", 0.7044, 0.1739, 0.6994], ["Nd", 0.5758, 0.3916, 0.9128], ["O", 0.8204, 0.1681, 0.6524], ["O", 0.9534, 0.433, 0.8596], ["O", 0.6351, 0.2883, 0.96], ["O", 0.9809, 0.5508, 0.7602], ["O", 0.1566, 0.3362, 0.6526], ["O", 0.8431, 0.8054, 0.749], ["O", 0.6316, 0.1847, 0.8221], ["O", 0.4795, 0.9395, 0.8567], ["O", 0.1503, 0.8413, 0.9629], ["O", 0.992, 0.0021, 0.6505], ["O", 0.8395, 0.7079, 0.651], ["O", 0.9342, 0.2805, 0.7706], ["Ta", 0.1659, 0.7063, 0.9417], ["Ta", 0.3116, 0.8042, 0.877], ["O", 0.0521, 0.3491, 0.911], ["O", 0.2991, 0.1224, 0.9589], ["O", 0.0192, 0.3424, 0.7101], ["O", 0.5186, 0.868, 0.7054], ["Ta", 0.7099, 0.1928, 0.9389], ["Nd", 0.3296, 0.5141, 0.9278], ["Nd", 0.4804, 0.2333, 0.746], ["O", 0.8697, 0.2339, 0.964], ["O", 0.7744, 0.9259, 0.8034], ["O", 0.9738, 0.9159, 0.8498], ["O", 0.533, 0.0026, 0.6507], ["Ta", 0.3806, 0.5894, 0.7769], ["O", 0.2029, 0.622, 0.9039], ["O", 0.8116, 0.3639, 0.9151], ["O", 0.045, 0.8969, 0.9106], ["Ta", 0.8681, 0.8555, 0.6751], ["O", 0.3148, 0.167, 0.6509], ["O", 0.0594, 0.0955, 0.7663], ["O", 0.1954, 0.1906, 0.701], ["O", 0.3562, 0.4156, 0.7649], ["O", 0.2647, 0.9573, 0.8655], ["O", 0.7726, 0.4849, 0.8148]]}, "structure_after_r2scan": {"lattice_angstrom": [[9.567, 5.524, 0.0], [-9.567, 5.524, 0.0], [0.0, 0.0, 45.877]], "sites_fractional": [["Ga", 0.9971, 0.4996, 0.6123], ["Ga", 0.1675, 0.841, 0.6148], ["Ga", 0.9979, 0.0009, 0.6105], ["Ga", 0.1638, 0.3338, 0.6103], ["Ga", 0.334, 0.6689, 0.6114], ["Ga", 0.3303, 0.1679, 0.6123], ["Ga", 0.4987, 0.5012, 0.6105], ["Ga", 0.6622, 0.8328, 0.611], ["Ga", 0.4994, 0.0003, 0.6107], ["Ga", 0.6654, 0.3349, 0.6116], ["Ga", 0.8321, 0.6697, 0.6114], ["Ga", 0.8305, 0.1668, 0.6121], ["N", 0.1651, 0.6702, 0.6001], ["N", 0.3337, 0.0028, 0.5982], ["N", 0.164, 0.1676, 0.5973], ["N", 0.3309, 0.5002, 0.5973], ["N", 0.4983, 0.8338, 0.5965], ["N", 0.4984, 0.3339, 0.5983], ["N", 0.6651, 0.6681, 0.5971], ["N", 0.83, 0.0009, 0.5979], ["N", 0.6663, 0.1689, 0.5975], ["N", 0.8321, 0.5029, 0.598], ["N", 0.001, 0.8352, 0.5977], ["N", 0.9962, 0.3328, 0.5976], ["Ga", 0.1664, 0.6678, 0.5562], ["Ga", 0.3331, 0.0001, 0.5556], ["Ga", 0.1665, 0.1668, 0.5549], ["Ga", 0.3331, 0.5003, 0.5549], ["Ga", 0.5, 0.8334, 0.5546], ["Ga", 0.4998, 0.333, 0.5553], ["Ga", 0.6669, 0.6672, 0.5548], ["Ga", 0.8328, 0.0004, 0.5551], ["Ga", 0.6668, 0.1669, 0.5551], ["Ga", 0.8332, 0.5006, 0.5553], ["Ga", 0.0007, 0.8334, 0.5553], ["Ga", 0.9991, 0.333, 0.5551], ["N", 0.0, 0.5, 0.541], ["N", 0.1667, 0.8333, 0.541], ["N", 0.0, 0.0, 0.541], ["N", 0.1667, 0.3333, 0.541], ["N", 0.3333, 0.6667, 0.541], ["N", 0.3333, 0.1667, 0.541], ["N", 0.5, 0.5, 0.541], ["N", 0.6667, 0.8333, 0.541], ["N", 0.5, 0.0, 0.541], ["N", 0.6667, 0.3333, 0.541], ["N", 0.8333, 0.6667, 0.541], ["N", 0.8333, 0.1667, 0.541], ["Ga", 0.0, 0.5, 0.4984], ["Ga", 0.1667, 0.8333, 0.4984], ["Ga", 0.0, 0.0, 0.4984], ["Ga", 0.1667, 0.3333, 0.4984], ["Ga", 0.3333, 0.6667, 0.4984], ["Ga", 0.3333, 0.1667, 0.4984], ["Ga", 0.5, 0.5, 0.4984], ["Ga", 0.6667, 0.8333, 0.4984], ["Ga", 0.5, 0.0, 0.4984], ["Ga", 0.6667, 0.3333, 0.4984], ["Ga", 0.8333, 0.6667, 0.4984], ["Ga", 0.8333, 0.1667, 0.4984], ["N", 0.1667, 0.6667, 0.4844], ["N", 0.3333, 1.0, 0.4844], ["N", 0.1667, 0.1667, 0.4844], ["N", 0.3333, 0.5, 0.4844], ["N", 0.5, 0.8333, 0.4844], ["N", 0.5, 0.3333, 0.4844], ["N", 0.6667, 0.6667, 0.4844], ["N", 0.8333, 1.0, 0.4844], ["N", 0.6667, 0.1667, 0.4844], ["N", 0.8333, 0.5, 0.4844], ["N", 0.0, 0.8333, 0.4844], ["N", 1.0, 0.3333, 0.4844], ["Ga", 0.1667, 0.6667, 0.4417], ["Ga", 0.3333, 1.0, 0.4417], ["Ga", 0.1667, 0.1667, 0.4417], ["Ga", 0.3333, 0.5, 0.4417], ["Ga", 0.5, 0.8333, 0.4417], ["Ga", 0.5, 0.3333, 0.4417], ["Ga", 0.6667, 0.6667, 0.4417], ["Ga", 0.8333, 1.0, 0.4417], ["Ga", 0.6667, 0.1667, 0.4417], ["Ga", 0.8333, 0.5, 0.4417], ["Ga", 0.0, 0.8333, 0.4417], ["Ga", 1.0, 0.3333, 0.4417], ["N", 0.0, 0.5, 0.4278], ["N", 0.1667, 0.8333, 0.4278], ["N", 0.0, 0.0, 0.4278], ["N", 0.1667, 0.3333, 0.4278], ["N", 0.3333, 0.6667, 0.4278], ["N", 0.3333, 0.1667, 0.4278], ["N", 0.5, 0.5, 0.4278], ["N", 0.6667, 0.8333, 0.4278], ["N", 0.5, 0.0, 0.4278], ["N", 0.6667, 0.3333, 0.4278], ["N", 0.8333, 0.6667, 0.4278], ["N", 0.8333, 0.1667, 0.4278], ["Ga", 0.0, 0.5, 0.3851], ["Ga", 0.1667, 0.8333, 0.3851], ["Ga", 0.0, 0.0, 0.3851], ["Ga", 0.1667, 0.3333, 0.3851], ["Ga", 0.3333, 0.6667, 0.3851], ["Ga", 0.3333, 0.1667, 0.3851], ["Ga", 0.5, 0.5, 0.3851], ["Ga", 0.6667, 0.8333, 0.3851], ["Ga", 0.5, 0.0, 0.3851], ["Ga", 0.6667, 0.3333, 0.3851], ["Ga", 0.8333, 0.6667, 0.3851], ["Ga", 0.8333, 0.1667, 0.3851], ["N", 0.1667, 0.6667, 0.3712], ["N", 0.3333, 1.0, 0.3712], ["N", 0.1667, 0.1667, 0.3712], ["N", 0.3333, 0.5, 0.3712], ["N", 0.5, 0.8333, 0.3712], ["N", 0.5, 0.3333, 0.3712], ["N", 0.6667, 0.6667, 0.3712], ["N", 0.8333, 1.0, 0.3712], ["N", 0.6667, 0.1667, 0.3712], ["N", 0.8333, 0.5, 0.3712], ["N", 0.0, 0.8333, 0.3712], ["N", 1.0, 0.3333, 0.3712], ["H", 0.3333, 1.0, 0.349], ["H", 0.1667, 0.1667, 0.349], ["H", 0.3333, 0.5, 0.349], ["H", 0.5, 0.8333, 0.349], ["H", 0.6667, 0.6667, 0.349], ["H", 0.6667, 0.1667, 0.349], ["H", 0.8333, 0.5, 0.349], ["H", 0.0, 0.8333, 0.349], ["H", 1.0, 0.3333, 0.349], ["Ga", 0.0034, 0.4992, 0.0001], ["Ga", 0.1673, 0.8356, 0.0038], ["Ga", 0.9985, 0.0016, 0.0009], ["Ga", 0.1703, 0.3335, 0.0009], ["Ga", 0.333, 0.6674, 0.0004], ["Ga", 0.3314, 0.1598, 0.9969], ["Ga", 0.5006, 0.4965, 0.9946], ["Ga", 0.6643, 0.8276, 0.0015], ["Ga", 0.5128, 0.0003, 0.9984], ["Ga", 0.6638, 0.3308, 0.9994], ["Ga", 0.8342, 0.6666, 0.9981], ["Ga", 0.8403, 0.173, 0.0028], ["N", 0.1676, 0.6672, 0.0154], ["N", 0.3431, 0.0012, 0.0129], ["N", 0.17, 0.1652, 0.0138], ["N", 0.3386, 0.502, 0.0125], ["N", 0.4995, 0.8322, 0.0143], ["N", 0.4963, 0.3297, 0.0118], ["N", 0.6657, 0.6601, 0.0129], ["N", 0.8296, 0.9991, 0.0144], ["N", 0.6699, 0.1689, 0.0144], ["N", 0.8333, 0.4986, 0.0123], ["N", 0.9968, 0.8341, 0.0142], ["N", 0.0076, 0.3377, 0.0157], ["Ga", 0.167, 0.6661, 0.0572], ["Ga", 0.3363, 0.0017, 0.056], ["Ga", 0.1678, 0.1666, 0.0563], ["Ga", 0.3351, 0.5006, 0.0556], ["Ga", 0.4995, 0.8336, 0.0566], ["Ga", 0.4988, 0.3332, 0.0551], ["Ga", 0.6659, 0.6643, 0.0557], ["Ga", 0.8326, 0.9996, 0.0569], ["Ga", 0.6664, 0.1669, 0.0567], ["Ga", 0.8332, 0.4999, 0.0557], ["Ga", 0.9982, 0.8329, 0.0567], ["Ga", 0.0017, 0.3347, 0.0574], ["N", 0.0, 0.5, 0.0706], ["N", 0.1667, 0.8333, 0.0706], ["N", 0.0, 0.0, 0.0706], ["N", 0.1667, 0.3333, 0.0706], ["N", 0.3333, 0.6667, 0.0706], ["N", 0.3333, 0.1667, 0.0706], ["N", 0.5, 0.5, 0.0706], ["N", 0.6667, 0.8333, 0.0706], ["N", 0.5, 0.0, 0.0706], ["N", 0.6667, 0.3333, 0.0706], ["N", 0.8333, 0.6667, 0.0706], ["N", 0.8333, 0.1667, 0.0706], ["Ga", 0.0, 0.5, 0.1132], ["Ga", 0.1667, 0.8333, 0.1132], ["Ga", 0.0, 0.0, 0.1132], ["Ga", 0.1667, 0.3333, 0.1132], ["Ga", 0.3333, 0.6667, 0.1132], ["Ga", 0.3333, 0.1667, 0.1132], ["Ga", 0.5, 0.5, 0.1132], ["Ga", 0.6667, 0.8333, 0.1132], ["Ga", 0.5, 0.0, 0.1132], ["Ga", 0.6667, 0.3333, 0.1132], ["Ga", 0.8333, 0.6667, 0.1132], ["Ga", 0.8333, 0.1667, 0.1132], ["N", 0.1667, 0.6667, 0.1272], ["N", 0.3333, 1.0, 0.1272], ["N", 0.1667, 0.1667, 0.1272], ["N", 0.3333, 0.5, 0.1272], ["N", 0.5, 0.8333, 0.1272], ["N", 0.5, 0.3333, 0.1272], ["N", 0.6667, 0.6667, 0.1272], ["N", 0.8333, 1.0, 0.1272], ["N", 0.6667, 0.1667, 0.1272], ["N", 0.8333, 0.5, 0.1272], ["N", 0.0, 0.8333, 0.1272], ["N", 1.0, 0.3333, 0.1272], ["Ga", 0.1667, 0.6667, 0.1698], ["Ga", 0.3333, 1.0, 0.1698], ["Ga", 0.1667, 0.1667, 0.1698], ["Ga", 0.3333, 0.5, 0.1698], ["Ga", 0.5, 0.8333, 0.1698], ["Ga", 0.5, 0.3333, 0.1698], ["Ga", 0.6667, 0.6667, 0.1698], ["Ga", 0.8333, 1.0, 0.1698], ["Ga", 0.6667, 0.1667, 0.1698], ["Ga", 0.8333, 0.5, 0.1698], ["Ga", 0.0, 0.8333, 0.1698], ["Ga", 1.0, 0.3333, 0.1698], ["N", 0.0, 0.5, 0.1838], ["N", 0.1667, 0.8333, 0.1838], ["N", 0.0, 0.0, 0.1838], ["N", 0.1667, 0.3333, 0.1838], ["N", 0.3333, 0.6667, 0.1838], ["N", 0.3333, 0.1667, 0.1838], ["N", 0.5, 0.5, 0.1838], ["N", 0.6667, 0.8333, 0.1838], ["N", 0.5, 0.0, 0.1838], ["N", 0.6667, 0.3333, 0.1838], ["N", 0.8333, 0.6667, 0.1838], ["N", 0.8333, 0.1667, 0.1838], ["Ga", 0.0, 0.5, 0.2264], ["Ga", 0.1667, 0.8333, 0.2264], ["Ga", 0.0, 0.0, 0.2264], ["Ga", 0.1667, 0.3333, 0.2264], ["Ga", 0.3333, 0.6667, 0.2264], ["Ga", 0.3333, 0.1667, 0.2264], ["Ga", 0.5, 0.5, 0.2264], ["Ga", 0.6667, 0.8333, 0.2264], ["Ga", 0.5, 0.0, 0.2264], ["Ga", 0.6667, 0.3333, 0.2264], ["Ga", 0.8333, 0.6667, 0.2264], ["Ga", 0.8333, 0.1667, 0.2264], ["N", 0.1667, 0.6667, 0.2404], ["N", 0.3333, 1.0, 0.2404], ["N", 0.1667, 0.1667, 0.2404], ["N", 0.3333, 0.5, 0.2404], ["N", 0.5, 0.8333, 0.2404], ["N", 0.5, 0.3333, 0.2404], ["N", 0.6667, 0.6667, 0.2404], ["N", 0.8333, 1.0, 0.2404], ["N", 0.6667, 0.1667, 0.2404], ["N", 0.8333, 0.5, 0.2404], ["N", 0.0, 0.8333, 0.2404], ["N", 1.0, 0.3333, 0.2404], ["H", 0.3333, 1.0, 0.2626], ["H", 0.1667, 0.1667, 0.2626], ["H", 0.3333, 0.5, 0.2626], ["H", 0.5, 0.8333, 0.2626], ["H", 0.6667, 0.6667, 0.2626], ["H", 0.6667, 0.1667, 0.2626], ["H", 0.8333, 0.5, 0.2626], ["H", 0.0, 0.8333, 0.2626], ["H", 1.0, 0.3333, 0.2626], ["O", 0.4924, 0.4219, 0.8359], ["O", 0.3879, 0.6661, 0.8593], ["Ta", 0.6385, 0.1218, 0.8605], ["Ta", 0.6492, 0.0021, 0.6777], ["O", 0.2539, 0.0546, 0.8194], ["Ta", 0.9949, 0.4705, 0.8976], ["O", 0.1643, 0.3267, 0.9606], ["O", 0.1968, 0.7782, 0.7211], ["O", 0.4783, 0.5142, 0.8897], ["O", 0.1892, 0.7302, 0.8469], ["O", 0.491, 0.27, 0.7898], ["Ta", 0.7023, 0.8204, 0.7349], ["O", 0.6181, 0.1071, 0.9038], ["O", 0.6791, 0.3336, 0.6519], ["O", 0.6619, 0.7, 0.6984], ["O", 0.0358, 0.5333, 0.9609], ["O", 0.2794, 0.6644, 0.7627], ["O", 0.1797, 0.8865, 0.6538], ["O", 0.301, 0.8801, 0.9185], ["Ta", 0.6172, 0.3436, 0.8233], ["O", 0.3914, 0.1865, 0.9007], ["O", 0.8278, 0.6689, 0.9576], ["O", 0.3154, 0.6728, 0.9596], ["O", 0.7796, 0.0, 0.7522], ["O", 0.7338, 0.2719, 0.7584], ["Nd", 0.0472, 0.5494, 0.8129], ["O", 0.7687, 0.595, 0.894], ["Ta", 0.4854, 0.6424, 0.6746], ["Ta", 0.6502, 0.8916, 0.9287], ["Ta", 0.8764, 0.736, 0.9195], ["O", 0.1449, 0.1565, 0.9136], ["O", 0.5256, 0.7189, 0.7516], ["O", 0.5101, 0.639, 0.81], ["Ta", 0.2008, 0.0322, 0.6793], ["O", 0.5057, 0.523, 0.6507], ["O", 0.0082, 0.1358, 0.8187], ["O", 0.005, 0.8803, 0.7003], ["Ta", 0.2477, 0.0433, 0.9197], ["Ta", 0.8475, 0.96, 0.8404], ["O", 0.8177, 0.0814, 0.9224], ["O", 0.0754, 0.775, 0.8019], ["O", 0.0094, 0.6458, 0.9138], ["Ta", 0.1424, 0.8898, 0.837], ["O", 0.3705, 0.6759, 0.6507], ["Ta", 0.3615, 0.8062, 0.7344], ["Nd", 0.0376, 0.8043, 0.7526], ["O", 0.331, 0.0711, 0.7074], ["O", 0.7635, 0.8237, 0.9138], ["Ta", 0.0213, 0.1802, 0.9367], ["O", 0.3335, 0.507, 0.6993], ["Ta", 0.8181, 0.3348, 0.674], ["O", 0.9807, 0.0337, 0.9624], ["O", 0.4185, 0.9647, 0.7555], ["O", 0.9677, 0.4632, 0.6517], ["Ta", 0.9054, 0.3743, 0.7427], ["Ta", 0.1595, 0.3414, 0.6896], ["Ta", 0.5182, 0.6142, 0.8528], ["O", 0.6931, 0.7829, 0.8544], ["Ta", 0.9374, 0.0903, 0.7785], ["O", 0.7877, 0.9576, 0.6982], ["Nd", 0.281, 0.267, 0.8068], ["O", 0.6237, 0.7938, 0.9625], ["O", 0.6244, 0.2931, 0.865], ["O", 0.4839, 0.4732, 0.9545], ["O", 0.7883, 0.0797, 0.8583], ["O", 0.829, 0.4294, 0.709], ["O", 0.591, 0.0179, 0.9592], ["O", 0.662, 0.8336, 0.6521], ["O", 0.4873, 0.8012, 0.9073], ["O", 0.2234, 0.4774, 0.8063], ["O", 0.6712, 0.1525, 0.7], ["Nd", 0.5854, 0.3955, 0.9131], ["O", 0.8107, 0.1607, 0.6538], ["O", 0.971, 0.4464, 0.8589], ["O", 0.6431, 0.2948, 0.9589], ["O", 0.9834, 0.5429, 0.7614], ["O", 0.1521, 0.3424, 0.6504], ["O", 0.8127, 0.7591, 0.7502], ["O", 0.6432, 0.1783, 0.8212], ["O", 0.4813, 0.9461, 0.8571], ["O", 0.1491, 0.8292, 0.9642], ["O", 0.9815, 0.993, 0.651], ["O", 0.831, 0.6981, 0.6509], ["O", 0.9842, 0.2742, 0.7653], ["Ta", 0.1691, 0.7012, 0.9423], ["Ta", 0.3256, 0.8062, 0.8793], ["O", 0.06, 0.3504, 0.9106], ["O", 0.3025, 0.1125, 0.9575], ["O", 0.9979, 0.3364, 0.7054], ["O", 0.5018, 0.838, 0.7019], ["Ta", 0.7198, 0.1958, 0.9389], ["Nd", 0.3295, 0.5067, 0.9265], ["Nd", 0.5119, 0.1909, 0.7443], ["O", 0.8758, 0.2333, 0.964], ["O", 0.789, 0.925, 0.8029], ["O", 0.9843, 0.9043, 0.8487], ["O", 0.5242, 0.9924, 0.65], ["Ta", 0.3755, 0.5728, 0.7807], ["O", 0.2099, 0.6213, 0.9032], ["O", 0.8132, 0.3628, 0.9136], ["O", 0.05, 0.8973, 0.9128], ["Ta", 0.8555, 0.8436, 0.6749], ["O", 0.3065, 0.1699, 0.6515], ["O", 0.0681, 0.0466, 0.7665], ["O", 0.1556, 0.1793, 0.698], ["O", 0.3605, 0.4121, 0.766], ["O", 0.2466, 0.9367, 0.8732], ["O", 0.7905, 0.4788, 0.8142]]}, "definitions": "The barrier for holes is the channel's valence edge less the insulator's, and that for electrons is the insulator's conduction edge less the channel's. By our own rule, the glass's valence edge passes over one filled level for every 20 anions, which in oxides usually puts it 0.2 to 0.7 eV under the highest, and with nitrogen can put it further. Its conduction edge passes over up to as many empty levels that are spread over fewer than ten atoms.", "run_times": ["r²SCAN and HSE06 on the channel's crystal in our DFT code (4 atoms): 11 s on 16 vCPUs (Intel Xeon).", "melt, quench and vibrations of the glass with PET-MAD, 6 runs (99 atoms): 1,035 to 1,217 s each on 4 vCPUs (Intel Xeon).", "r²SCAN relaxation of the glass in our DFT code, 6 runs (99 atoms): 221 to 870 s each on 16 vCPUs (AMD EPYC, Intel Xeon).", "levels of the glass in our DFT code, once with HSE06 and twice with dielectric-dependent PBE0, 6 runs (99 atoms): 238 to 509 s each on 16 vCPUs (AMD EPYC, Intel Xeon).", "melt and quench of the insulator on the channel with PET-MAD, 10 runs (276 atoms): 773 to 1,729 s each on 16 vCPUs (AMD EPYC, Intel Xeon).", "r²SCAN relaxation of the stack in our DFT code, 10 runs (366 atoms): 447 to 1,585 s each on 16 vCPUs (AMD EPYC, Intel Xeon)."]}